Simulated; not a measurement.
{"formula": "AgBi3Se5", "space_group": "C2/m", "property": "band gap under pressure", "method": {"name": "r²SCAN+rVV10, from cells of slightly less and more volume with the shape and atoms relaxed, at 0 K", "program": "dft", "known_error": "In our tests of r²SCAN on nine mostly stiff crystals without moments, the gap's dE/d ln V was on average 1.0 eV from the measured one and its dE/dP 7 meV per GPa, though a soft crystal's error per GPa can be many times that."}, "notes": ["The remaining notes are on the crystal's structure and ground state.", "The ground state's band edges weren't searched for again with spin–orbit coupling, so its gap with that may be too wide. The ground state's two gaps alone don't show whether spin–orbit coupling has inverted the bands.", "r²SCAN+rVV10 puts Cu's and Ag's filled d levels too high, so such a compound's gap is typically 0.6 to 1.1 eV too narrow, and can close.", "With spin–orbit coupling a gap in r²SCAN+rVV10 is usually too narrow, unless the bands are inverted, so it needn't be nearer the real one than the gap without."], "caution": "Some of these results are doubtful; see the notes after them.", "values": {"gap_slope_with_pressure_meV_per_GPa": -16.8, "gap_slope_with_log_volume_eV": 0.74, "least_direct_gap_slope_with_log_volume_eV": 1.12, "hydrostatic_bulk_modulus_GPa": 44.3}, "structure": {"cell": {"a": 13.796, "b": 4.157, "c": 17.242, "beta": 94.49}, "sites": [["Ag", "2a", 0, 0, 0], ["Ag", "2d", 0, 0.5, 0.5], ["Bi", "4i", 0.0262, 0, 0.2835], ["Bi", "4i", 0.2407, 0, 0.6082], ["Bi", "4i", 0.2788, 0, 0.107], ["Se", "4i", 0.0738, 0, 0.8627], ["Se", "4i", 0.1359, 0, 0.4463], ["Se", "4i", 0.3408, 0, 0.7587], ["Se", "4i", 0.354, 0, 0.9651], ["Se", "4i", 0.4063, 0, 0.3569]], "relaxed_in": "r²SCAN+rVV10", "starting_structure": "a guess, made by putting other elements into another crystal's structure, and relaxing or resizing it with learned potentials"}, "ground_state": {"method": "r²SCAN+rVV10", "program": "dft", "energy_above_hull_meV_per_atom": 4, "band_gap_eV": 0.48, "band_gap_with_spin_orbit_eV": 0.15, "magnetic_order": "none"}, "notes_on_the_results": {"notes": ["With 2% less and more volume (steps of 0.02 in ln V), and the shape and atoms relaxed, the pressure changes by +0.95 and −0.82 GPa, which is a bulk modulus of 44.3 GPa. Each 1% of volume changes a by 0.42%, b by 0.24% and c by 0.35%, and the angles too.", "The r²SCAN+rVV10 gap changes by −16 meV when squeezed and by +14 meV when stretched, so dE/d ln V is 0.74 eV and dE/dP is −16.8 meV per GPa.", "The least direct gap changes by −25 meV when squeezed and by +20 meV when stretched, so its dE/d ln V is 1.12 eV and its dE/dP is −25.3 meV per GPa.", "A slope of under 1 eV in the volume is within the method's error, so even its sign is unsure.", "Spin–orbit coupling more than halves the gap in r²SCAN+rVV10, so these values, which leave it out, may be far off."]}, "run_times": {"this_property": ["r²SCAN+rVV10 relaxation in a fixed cell, 7 runs (18 atoms, 90 k-points): from 48 s (3 steps) to 2.0 min (5 steps) on 16 vCPUs (Intel Xeon), summing to 9.9 min.", "r²SCAN+rVV10 single point with band energies, 3 runs (18 atoms, 48 k-points, bands at 35 k-points): 21 to 22 s each on 16 vCPUs (Intel Xeon), summing to 64 s.", "Together these used 2.9 vCPU-hours."]}}